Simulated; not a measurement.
{"formula": "Ni2Rh3Ir", "space_group": "P4/mmm", "property": "Bader charges", "method": {"name": "r²SCAN, with Bader's analysis of the density", "program": "our DFT code", "known_error": "In our tests on over 100 crystals, our DFT code's and VASP's mean charges of an element differed by 0.01 e in the median, and by about 0.3 e at most, in perchlorates, where our DFT code's match a calculation with all the electrons."}, "notes": ["Sites are numbered by element in the order of the structure's list, and are given only where an element's atoms differ by 0.05 e or more.", "A Bader charge is not an oxidation state: in a salt it's usually smaller, and in an alloy it also counts how the atoms share the space.", "Our own script averages the atoms' charges, and gives any maximum of the density on a bond between two like atoms of a non-metal or metalloid to those atoms.", "Electrons between the atoms, as in an electride, count as an atom's unless the density has a maximum there.", "The values leave out spin–orbit coupling.", "The remaining notes are on the crystal's structure and ground state.", "The magnetic orders were compared without spin–orbit coupling, which is strong on Rh, and can change which is lowest.", "r²SCAN can give a metal moments that are too large, or that the real one lacks, and can choose the wrong order."], "caution": "The crystal's structure or ground state is in some doubt; see the notes after the results.", "values": {"mean_charges_e": {"Ni": 0.19, "Rh": -0.1, "Ir": -0.06}, "charges_of_unlike_sites_e": {"Rh1": -0.19, "Rh2": -0.06}, "mean_basin_volumes_Å3": {"Ni": 10.6, "Rh": 14.0, "Ir": 14.4}}, "structure": {"cell": {"a": 2.669, "c": 10.897}, "sites": [["Ni", "2g", 0, 0, 0.1609], ["Rh", "1c", 0.5, 0.5, 0], ["Rh", "2h", 0.5, 0.5, 0.3262], ["Ir", "1b", 0, 0, 0.5]], "relaxed_in": "r²SCAN", "starting_structure": "a calculated one from the Alexandria database"}, "ground_state": {"method": "r²SCAN", "program": "our DFT code", "energy_above_hull_meV_per_atom": 41, "magnetic_order": "antiferromagnetic", "kind_of_order_is_decided_in_this_method": false}, "notes_on_the_results": {"notes": ["The remaining notes are on the crystal's structure and ground state.", "The magnetic order is undecided, since the lowest states are too close to rank with confidence."]}, "run_times": {"this_property": ["Our DFT code, r²SCAN single point with Bader charges (12 atoms, 648 k-points, spin-polarised): 33 s on 16 vCPUs (AMD EPYC)."]}}